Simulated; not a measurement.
{"formula": "GaTeCl", "space_group": "Pnnm", "property": "point defect", "of": {"defect": "Te vacancy"}, "method": {"name": "r²SCAN+rVV10 supercell at one k-point, searched from several starting structures in PBEsol, corrected for its size, and set against HSE06's band edges", "program": "VASP 6.6.1, with our DFT code for the band edges and the permittivity, and pydefect 0.10.1 for the correction", "known_error": "Seven anion vacancies' levels were 0.6 eV from measured ones on average; formation energies were 0.5 eV off for Schottky and Frenkel pairs, nearly all in halides, and a like calculation of neutral oxygen vacancies was 0.8 eV off."}, "notes": ["Charges from +2 to −2 were calculated, in a supercell of 48 atoms whose images lie 10.0 Å apart. There, at one mean-value k-point, away from Γ, VASP relaxed 18 defect structures with PBEsol, and then, with r²SCAN+rVV10, the best at each charge that the defect held. A relaxation stops, often at its first step in the second functional, once it is predicted to gain under 4 meV more in the first or 8 meV in the second, and that gain is counted. One that runs out of steps may have up to 50 meV left. The size correction (after Kumagai and Oba) uses a static permittivity of 5.5 to 11.6 by axis.", "The remaining notes are on the crystal's structure and ground state.", "The gap in r²SCAN+rVV10 is typically 20 to 30% too narrow, by our tests.", "With spin–orbit coupling a gap in r²SCAN+rVV10 is usually too narrow, so it needn't be nearer the real one than the gap without."], "caution": "Some of these results are doubtful; see the notes after them.", "structure": {"cell": {"a": 5.847, "b": 14.401, "c": 4.086}, "sites": [["Ga", "4g", 0.0168, 0.1875, 0], ["Te", "4g", 0.2417, 0.3455, 0], ["Cl", "4g", 0.2622, 0.0727, 0]], "relaxed_in": "r²SCAN+rVV10", "starting_structure": "a measured one from the Crystallography Open Database"}, "values": {"host_band_gap_eV": 3.03, "stable_charges": [2, 0, -2], "further_charges_may_be_stable": true, "transition_levels": [{"charges": "+2/0", "above_valence_band_eV": 0.74, "below_conduction_band_eV": 2.28}, {"charges": "0/-2", "above_valence_band_eV": 2.21, "below_conduction_band_eV": 0.81}], "formation_energy_with_fermi_level_at_valence_band_top_eV": {"+2": -0.01, "+1": 1.04, "0": 1.48, "-1": 3.76, "-2": 5.9}, "formation_energy_with_fermi_level_in_mid_gap_eV": 1.48, "growth_for_these_energies": {"favours_the_defect": "most", "chemical_potentials_from_elements_at_0_K_eV": {"Te": -0.6}, "in_equilibrium_with": ["solid Ga₃Te₃Cl from the Materials Project", "solid GaCl₂ (structure by analogy)"]}, "opposite_growth": {"chemical_potentials_from_elements_at_0_K_eV": {"Te": 0.0}, "in_equilibrium_with": ["elemental Te"], "adds_to_formation_energy_eV": 0.6}, "capture_of_a_carrier": {"charge_before": 2, "captures": "electron", "zero_phonon_line_eV": 1.97, "relaxation_energy_eV": 0.93, "mean_phonon_energy_meV": 12, "huang_rhys_factor": 80.9, "classical_barrier_to_nonradiative_capture_eV": 0.29, "emission_peak_if_radiative_eV": 1.04, "emission_width_at_300_K_eV": 0.52}}, "ground_state": {"method": "r²SCAN+rVV10", "program": "our DFT code", "energy_above_hull_meV_per_atom": 0, "magnetic_order": "none"}, "notes_on_the_results": {"notes": ["Aligned by the mean electrostatic potential, HSE06's valence-band top lies 0.25 eV below r²SCAN+rVV10's, and its conduction-band bottom 0.26 eV above r²SCAN+rVV10's, whose gap is 2.52 eV with the supercell's settings. These values leave out spin–orbit coupling, which narrows the ground state's gap by 0.16 eV. Unless it is said below, a deep level stays put while those edges move, so its depth changes by that edge's shift.", "The level (+2/0) takes more than one electron at once (negative U), and there the charge +1 lies 0.31 eV higher. The level (0/−2) takes more than one electron at once, but there the charge −1 lies 0.08 eV higher, so near that a negative U isn't shown.", "At a charge of +2, one Cl atom nearby moves 4.1 Å, into the empty site, and then has 2 Ga at 2.29 to 2.45 Å. At a charge of 0, one Cl atom nearby moves 2.9 Å towards the site, and then has 2 Ga at 2.35 to 2.40 Å. At a charge of −2, one Ga atom nearby moves 1.2 Å towards the site, and then has 1 Cl at 2.29 Å, 2 Ga at 2.54 to 2.58 Å and 2 Te at 3.02 to 3.06 Å.", "At a charge of +2 the defect can capture an electron from the conduction-band bottom, which frees 1.97 eV. The atoms then move, by 10.4 amu^½ Å in mass-weighted distance, and give 0.93 eV to phonons, so the emission peaks at 1.04 eV. Of that relaxation, 0.11 eV is the correction for the cell's size, mostly for the ions' polarisation beyond it. The motion and its forces are only those within the cell. By the forces that set off that motion, the phonons' mean energy is 12 meV, and so the Huang–Rhys factor is 81. That makes the band 0.24 eV wide at half its height in the cold, and 0.52 eV at 300 K. The two states' parabolas cross 0.29 eV up, which is the classical barrier to capture without light. Any error in HSE06's gap passes into these energies. This capture is at the level (+2/+1), 1.06 eV above the valence-band top and 1.97 eV below the conduction-band bottom. That isn't among the levels above, since the state at a charge of +1 misses being stable by 0.31 eV where it comes nearest. In that state, with one unpaired electron and 79% of the atoms' spin on one Ga and two Te, one Cl atom nearby moves 4.3 Å, into the empty site, and then has 2 Ga at 2.37 to 2.42 Å. Stiff modes rule the phonons' mean energy, so the Huang–Rhys factor is a lower bound. In our tests in GaN, this method's emission peaks were 0.15 to 0.9 eV too low.", "Cl₂ is taken as no richer than at 1000 K and 1 bar, and all else is at 0 K. With the Fermi level less than 0.01 eV above the valence-band top, or less than 0.08 eV below the conduction-band bottom, its energy is below zero, so it would form until it had pushed the Fermi level back.", "Only the nearest neighbours are listed, so longer bonds may be left out. HSE06 often makes so wide a gap too narrow, by a few tenths of an eV or, in the widest, by over 2 eV, so levels may lie further from one edge or both than is given, and one just inside the true gap may be missed. The edges' error also passes into the formation energies of charged states, and of those with a shallow or localised carrier.", "The remaining notes are on the crystal's structure and ground state.", "Learned potentials relaxed some other structures of this formula and put them higher, and DFT didn't calculate them, so one may still be lower."]}, "run_times": {"this_property": ["Our DFT code, r²SCAN single point, 2 runs (12 atoms): 10 s (24 k-points) and 18 s (112 k-points) on 4 vCPUs (AMD EPYC).", "Our DFT code, r²SCAN single point with band energies (12 atoms, 24 k-points, bands at 58 k-points): 9 s on 16 vCPUs (AMD EPYC).", "Our DFT code, r²SCAN single point with band energies, 2 runs (12 atoms, 24 k-points): 8 s (bands at 7 k-points) and 17 s (bands at 27 k-points) on 4 vCPUs (AMD EPYC).", "Our DFT code, HSE06 single point with band energies (12 atoms, 24 k-points, bands at 2 k-points): 72 s on 16 vCPUs (AMD EPYC).", "Our DFT code, r²SCAN single point with band energies (12 atoms, 64 k-points, bands at 4 k-points): 17 s on 4 vCPUs (Intel Xeon).", "Our DFT code, r²SCAN DFPT Γ-point phonons, permittivity and Born charges with their ground state (12 atoms, 48 k-points, 210-point k-mesh for the density and further k-points of its own for the field's response): 1.7 min on 16 vCPUs (AMD EPYC).", "pydefect, finite-size charge corrections, 18 runs: 2 to 3 s each on 4 vCPUs, summing to 49 s.", "Its runs, timed or not, include those on the perfect crystal, and any on an element, but not those behind its hull of competing phases."]}}